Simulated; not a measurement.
{"formula": "LiMgHgBi", "space_group": "F-43m", "property": "spin–orbit splittings at the band edges", "method": {"name": "r²SCAN with spin–orbit coupling", "program": "dft", "known_error": "In our tests on 11 semiconductors with no atom heavier than tellurium, r²SCAN's split-off energies were typically 5% under the measured ones (in Carrier and Wei, arXiv:cond-mat/0403409), while its gaps are usually too narrow, and its spin splittings have had only one test against measurement (Sakano et al., arXiv:1205.3005)."}, "notes": ["The bands, and so the gap, were made self-consistent with spin–orbit coupling, with no atom moved.", "The remaining notes are on the crystal's structure and ground state.", "Without spin–orbit coupling, the gap in r²SCAN of a compound of Pb, Bi or Po can be far wider than the real one, as it is in PbTe and Bi₂Te₃.", "With spin–orbit coupling a gap in r²SCAN is usually too narrow, so it needn't be nearer the real one than the gap without."], "values": {"r²SCAN_gap_without_the_coupling_eV": 0.23, "r²SCAN_gap_with_the_coupling_eV": 0.0}, "structure": {"cell": {"a": 7.153}, "sites": [["Li", "4a", 0, 0, 0], ["Mg", "4b", 0.5, 0.5, 0.5], ["Hg", "4c", 0.25, 0.25, 0.25], ["Bi", "4d", 0.75, 0.75, 0.75]], "relaxed_in": "r²SCAN", "starting_structure": "a calculated one from the Alexandria database"}, "ground_state": {"method": "r²SCAN", "program": "dft", "energy_above_hull_meV_per_atom": 70, "magnetic_order": "none"}, "notes_on_the_results": {"notes": ["With the coupling any gap is under 0.05 eV in this functional, so there are no band edges to tell of."]}, "run_times": {"this_property": ["r²SCAN+SOC single point with band energies (4 atoms, 6×6×6 k-mesh, with a search for the band edges over many further k-points): 11 s on 16 vCPUs (Intel Xeon)."]}}